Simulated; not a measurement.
{"fragment": "Rh(C2H4)2(acac)", "formula": "RhC9H15O2", "covered_by": "Si*, 16 in the cell, or 10.2 a nm²", "abbreviations": {"acac": "acetylacetonate, C5H7O2"}, "face": "Rh(111)", "about": "Part of a network of reactions for the thermal atomic layer deposition of Rh on itself. The slab was cut from the crystal at rev-vdW-DF2's lattice (a = 3.811 Å), and is 6.6 Å thick, with its lowest 50% of atoms held. In rev-vdW-DF2's tests of this slab with Cl, CO and an adatom, a finer k-mesh than the energies' moved an energy of adsorption by up to 0.01 eV (0.6%), a wider cell (where the site was the same) by 0.04 eV (2.1%), and more held layers by 0.06 eV (3.0%), where the percentages are of those energies' mean size. The clean slab has no moment in rev-vdW-DF2, but r²SCAN+rVV10 has a magnetic state that is 3 meV an atom lower, which isn't used.", "method": "Plane-wave PAW DFT in our DFT code. rev-vdW-DF2 made the structures and vibrations, from starts that learned potentials proposed, and r²SCAN+rVV10, optB88-vdW and RPBE are single points on those structures. optB88-vdW is close kin to rev-vdW-DF2, so their agreement shows little. RPBE has no dispersion, so it binds large fragments too weakly, to the slab and to each other. A star marks what is adsorbed. Energies are electronic, with no zero-point energy unless they say so. PET-MAD ran with D3 dispersion. The slab is Rh100, with its lowest 50 atoms held, in a cell of 1.57 nm² by 27.5 Å, with a dipole correction. Its k-mesh is 2×2 shifted for structures and 3×3 for energies, which are extrapolated from a Gaussian smearing of 0.2 eV. Each energy had a search for lower electronic states. rev-vdW-DF2's also tested for a magnet, and the other methods have spin only where it found one. In a bond or a structure the slab's atoms are marked (s) and the layer's (l), and z is from the slab's highest atom under the layer alone. Atoms count as bonded within 1.22 times the sum of their covalent radii plus 0.1 Å, and hollows of different stacking aren't told apart. Wavenumbers are with the slab held still, so by the reduced mass the stretch of a bond to one of its atoms is too low, by up to about half where that atom is much the lighter. The layer is held still too, so the stretch of a heavy atom's bond to one of its light atoms can be several times too low. The layer serves as the surface. Its atoms stay near their places in the lowest arrangement found in which all touch the slab, and none of the slab's moves by over about 1.8 Å. Each energy is taken against that layer alone. Whatever the equation names is added to the whole layer. Whether such a layer would form, or last at a process's temperature, isn't tested here.", "the_layer_alone_in_rev-vdW-DF2": {"copies_by_their_bonds": {"Si to 3 Rh": 16}, "contacts_of_bonding_length_between_copies": {"Si–Si": 19}}, "known_errors": ["Against 9 binding energies of H, O and small molecules on Ru, Rh and Ir, derived from measurements, the mean absolute error was 0.33 eV (29% of the mean size) in rev-vdW-DF2, 0.49 (43%) in r²SCAN+rVV10, 0.33 (29%) in optB88-vdW and 0.29 (25%) in RPBE. In rev-vdW-DF2, all of them were too strong. RPBE's error is mostly that of NH₃ and two alkanes, which it binds too weakly or not at all. In rev-vdW-DF2, 7 differences between them of over 0.2 eV (0.61 on average) were 25% off, and 100% had the right sign. So rev-vdW-DF2 missed our pass mark (0.2 eV and 25%, with differences under 50% off and 85% right in sign). Trends between faces are barely tested. No measured case had a halogen, a precursor or a large ligand, or was on Mo or a compound.", "In all 26 whole reactions that were checked against tabulated enthalpies (of metal halides, carbonyls and RuO₄), all four methods put the way from the gaseous precursor to the film too far uphill, by a mean 1.6 to 1.9 eV a molecule (47% to 57% of the mean size). Their spread doesn't show this error, and how it's shared among the steps is unknown.", "That check is of clean faces. Among spectators only two values were checked, water's binding among O on Ru and CO's barrier to burning among O on Rh (with 0.44 of a layer, against the measured 0.5), and the mean absolute error was 0.18 eV (20% of the mean size) in rev-vdW-DF2, 0.33 (37%) in r²SCAN+rVV10, 0.18 (21%) in optB88-vdW and 0.27 (30%) in RPBE. These are too few for a pass.", "A lower arrangement may exist. A fragment that is no step's reactant has seldom had such a start.", "Of 161 random states and tops on covered faces, a search twice as long from another seed found one lower by over 0.1 eV for 29 (18%), by 1.12 eV at most, and only a higher one for 25. It found one for 1 of the 2 that had none.", "In 14 random cases with no spin in the narrower cells, VASP's r²SCAN+rVV10 gave the saddles' heights over their two ends within 0.008 eV of this program's on average (1.0% of their mean size), and 0.04 eV at worst."], "search": "The learned potential PET-MAD relaxed 112 starts, and then 96 changes to the lowest. The starts brought the free molecule down onto the layer, and as that could bond its centre to the surface, 72 more were docked. Another learned potential relaxed the lowest again, with more starts. DFT relaxed 4 of the proposed structures.", "reaction": "Rh(C2H4)2(acac)(g) → Rh(C2H4)2(acac)*", "its_energy_eV": {"covered": {"rev-vdW-DF2": -3.68, "r²SCAN+rVV10": -4.28, "optB88-vdW": -3.79, "RPBE": -1.48, "range": "2.80 eV, 85% of their mean size (0.60 eV without RPBE)", "signs": "agree"}}, "in_rev-vdW-DF2": {"bonded": "Rh to 2 Si; C to 1 Si; O to 1 Si (×2)", "bonds_to_the_slab_Å": {"Rh1–Si(l)": [2.32, 2.34], "C18–Si(l)": [2.01], "O19–Si(l)": [1.72], "O27–Si(l)": [1.72]}, "own_bonds_Å": {"Rh1–C2": 2.13, "Rh1–C5": 2.21, "C2–C5": 1.41, "Rh1–C8": 2.29, "Rh1–C11": 2.22, "C8–C11": 1.39, "C14–C18": 1.52, "C18–O19": 1.46, "C18–C20": 1.49, "C20–C22": 1.35, "C22–C23": 1.49, "C22–O27": 1.38}, "bader_charge_e": -2.31, "bader_charges_e": {"Rh1": -0.04, "C2": -0.09, "C5": -0.12, "C8": -0.1, "C11": -0.1, "C14": 0.03, "C18": -0.09, "O19": -1.28, "C20": -0.05, "C22": 0.48, "C23": 0.04, "O27": -1.35}, "work_function_eV": {"the_layer_alone": 5.13, "with_it": 4.33}, "structure_Å": "Rh1 0.00 0.00 3.64; C2 -1.83 0.42 4.65; H3 -1.66 1.19 5.40; H4 -2.63 0.66 3.94; C5 -1.54 -0.94 4.92; H6 -2.08 -1.73 4.41; H7 -1.09 -1.23 5.88; C8 1.27 1.61 4.67; H9 0.65 2.50 4.76; H10 2.21 1.74 4.14; C11 1.08 0.51 5.51; H12 1.86 -0.24 5.61; H13 0.34 0.55 6.31; C14 1.61 -3.44 4.32; H15 1.23 -2.85 5.18; H16 0.75 -3.76 3.72; H17 2.12 -4.33 4.70; C18 2.55 -2.57 3.51; O19 1.79 -1.45 2.98; C20 3.72 -2.08 4.29; H21 4.11 -2.72 5.08; C22 4.26 -0.85 4.11; C23 5.31 -0.24 4.96; H24 6.20 0.02 4.36; H25 4.94 0.70 5.41; H26 5.62 -0.92 5.77; O27 3.87 -0.03 3.08; Si(l) 0.42 1.32 1.77; Si(l) -0.84 -1.04 1.72; Si(l) 3.07 -3.38 1.74; Si(l) 2.74 -0.53 1.88"}, "notes": ["So that value says nothing of the layer's effect, and isn't given."], "doubts": ["Some of these results are doubtful; see the notes after them."], "notes_on_the_results": {"doubts": ["Rh(C2H4)2(acac)* moves an atom of the slab or the layer by 1.03 Å, so it doesn't simply lie on the face as that was cut.", "Rh(C2H4)2(acac)* is 0.28 eV higher in rev-vdW-DF2 in the lowest pose found with no bond past the usual limit.", "In rev-vdW-DF2 1 of 4 starts of Rh(C2H4)2(acac)* didn't stay as they were. The lowest of those became Rh(C2H4)2* + acac*, 0.32 eV above the given state, which may be short-lived."]}, "run_times": ["a search for a fragment's layers with the learned potential PET-MAD (133 atoms): 6,800 s on 16 vCPUs (Intel Xeon).", "anneals by molecular dynamics, and relaxations with a learned potential, and not DFT (116 atoms): 136 s on one shared H100.", "relaxations with a learned potential, and not DFT, 2 runs (116 to 143 atoms): 2 to 28 s each on one shared H100.", "rev-vdW-DF2 relaxation of a slab in our DFT code, 9 runs (116 to 143 atoms): 105 to 2,343 s each on 16 vCPUs (AMD EPYC, Intel Xeon).", "rev-vdW-DF2 single point on a slab in our DFT code, with a search for lower electronic states, 3 runs (116 atoms): 72 to 1,750 s each on 16 vCPUs (AMD EPYC, Intel Xeon).", "a search for a fragment's poses with the learned potential PET-MAD (143 atoms): 3,587 s on 16 vCPUs (AMD EPYC).", "r²SCAN+rVV10 single point on a slab in our DFT code, with a search for lower electronic states, 2 runs (116 to 143 atoms): 480 to 1,183 s each on 16 vCPUs (AMD EPYC, Intel Xeon).", "optB88-vdW single point on a slab in our DFT code, with a search for lower electronic states, 2 runs (116 to 143 atoms): 141 to 295 s each on 16 vCPUs (Intel Xeon).", "RPBE single point on a slab in our DFT code, with a search for lower electronic states, 2 runs (116 to 143 atoms): 139 to 378 s each on 16 vCPUs (AMD EPYC, Intel Xeon).", "a run of our DFT code that needed more memory (143 atoms): 1,455 s on 16 vCPUs (Intel Xeon).", "rev-vdW-DF2 single point on a slab in our DFT code, with a search for lower electronic states (143 atoms): 450 s on 32 vCPUs (AMD EPYC).", "rev-vdW-DF2 force constants of an adsorbate by finite differences in our DFT code, 5 runs (143 atoms): 1,218 to 2,487 s each on 16 vCPUs (AMD EPYC, Intel Xeon)."]}